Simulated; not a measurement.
{"material": "TaC on InP(001)", "family": "semiconductors under one contact", "design": {"semiconductor": "InP", "face": "(001)", "contact": "TaC"}, "name": "TaC on InP(001)", "semiconductor": "InP", "semiconductor_face": "(001)", "contact": "TaC", "contact_structure": "rock salt", "contact_space_group": "Fm-3m", "spin": "none, so any magnetic order is left out", "terminating_element": null, "segregated_element": null, "method": "Periodic cells of alternating semiconductor and contact, each with two interfaces and its own orientation of the contact, which takes the strain. The learned potential PET-MAD chose each cell's endings and arrangement. Our DFT code then relaxed all but the semiconductor's middle in r²SCAN (PAW, 480 eV). A barrier joins r²SCAN's Fermi level to the bulk's HSE06 band edges through the electrostatic potential in that middle, with spin–orbit coupling in the valence edge. It and the interface energy are means of the cell's two interfaces. The interface energy is against the bulk semiconductor and the strained contact, whose strain energy is the learned potential's, at the chemical potentials given, which are in the middle of any range that is left free, and against the pure element for any added atoms. That with no reservoir has each cell at the potentials that favour it least, of those that the two crystals allow. A relaxation has settled once its forces are under 0.12 eV/Å and the next step promises under 0.03 eV, or once they are under 0.35 eV/Å and two steps have gained under 0.03 eV.", "check_against_measurements": {"summary": "The calculated electron barriers were compared with 84 published values, for cleanly laid metals and a few silicides on 16 semiconductors, and their difference between two semiconductors under one contact was 0.42 eV off (root mean square), or 0.38 eV without two partly finished cases. Diamond, SiC, GaN and ZnO were then set aside, as their barriers had been 0.6 to 1.2 eV off in separate checks of changing the contact, and on the other eleven it was 0.30 eV off, against 0.58 eV for predicting none, with barriers that were 0.16 eV too low on average, and nearly 0.4 eV on ZnS, ZnTe and CdTe. The difference between two contacts on one III–V crystal was worse than predicting none, and so was that between two nitrides or other such compounds on Si or Ge. On Ge, counting a later comparison, six of the seven contacts that were calculated under 0.35 eV measure 0.49 to 0.60. The ordered alloys, InAs, GaSb, AlSb, AlP, BP, BAs, BeTe, CdSe, the polar faces of CdS, compound contacts on any of these but Si and Ge, hole barriers, interface energies and the effect of changing the face are unchecked.", "properties": {"electron barrier": {"bar": "missed, with an error in a change of 0.42 eV, against a bar of 0.40 and 1.50 for predicting no change, once two partly finished cases are counted", "least_change_taken_as_resolved": "0.45 eV"}}, "failed": {"a barrier's change between two contacts on one III–V crystal": "an error in a change of 0.22 eV, against a bar of 0.40 and 0.17 for predicting no change", "a barrier's change between two nitrides or other such compounds on Si or Ge": "an error in a change of 0.36 eV, against a bar of 0.40 and 0.26 for predicting no change"}}, "notes": ["every interface is clean and at 0 K; the search lets the outer 3 to 4 Å of each crystal mix, which for a reactive metal can take up most or all of the contact, as that may be only 11 Å thick", "the search is short and can miss the lowest arrangement, and the barriers have no image lowering or band bending", "the k-mesh is shifted to leave out the zone's centre, so states at a band's very edge aren't sampled; a negative barrier means that the Fermi level lies in the band, and its size is rough", "VASP supplied the band edges' small steps from the k-mesh to the true extrema, and the spin–orbit shift"], "caution": "Some of these results are doubtful; see the notes after them.", "electron_barrier_eV": 0.42, "hole_barrier_eV": 0.91, "hse06_band_gap_eV": 1.34, "interface_energy_J_per_m2": 1.09, "interface_energy_with_no_reservoir_J_per_m2": 1.85, "values_are": "means over the cells", "cells_without_a_result": 0, "barrier_standard_error_eV": 0.08, "barrier_standard_error_is": "from the 0.14 eV by which such a contact's cells usually scatter", "chemical_potentials_against_the_elements_eV": {"In": -0.38, "P": -0.38, "Ta": -0.74, "C": -0.74}, "cells": [{"contact_face": "(111)", "contact_strains_percent": [4.0, -2.9], "area_angstrom2": 104.6, "formula": "C60In48P55Ta72", "electron_barrier_eV": 0.4, "hole_barrier_eV": 0.93, "interface_energy_J_per_m2": 0.93, "rough_electron_barriers_at_the_semiconductors_upper_and_lower_faces_from_the_field_in_its_middle_eV": [0.45, 0.35], "k_mesh": [4, 2, 1], "largest_force_eV_per_angstrom": 0.07, "relaxation_settled": true, "thickest_mixed_layer_angstrom": 0.0, "contact_atoms": 132, "contact_atoms_over_3.6_angstrom_from_the_semiconductors": 87, "structure_from_the_learned_potential": {"lattice_angstrom": [[4.174, 8.349, 0.0], [-8.349, 8.349, 0.0], [-0.731, -0.766, 39.665]], "species": ["Ta", "Ta", "Ta", "Ta", "Ta", "Ta", "Ta", "Ta", "Ta", "Ta", "Ta", "Ta", "C", "C", "C", "C", "C", "C", "C", "C", "C", "C", "C", "C", "Ta", "Ta", "Ta", "Ta", "Ta", "Ta", "Ta", "Ta", "Ta", "Ta", "Ta", "Ta", "P", "P", "P", "P", "P", "P", "In", "In", "In", "In", "In", "In", "P", "P", "P", "P", "P", "P", "In", "In", "In", "In", "In", "In", "P", "P", "P", "P", "P", "P", "In", "In", "In", "In", "In", "In", "P", "P", "P", "P", "P", "P", "In", "In", "In", "In", "In", "In", "P", "P", "P", "P", "P", "P", "In", "In", "In", "In", "In", "In", "P", "P", "P", "P", "P", "P", "In", "In", "In", "In", "In", "In", "P", "P", "P", "P", "P", "P", "In", "In", "In", "In", "In", "In", "P", "P", "P", "P", "P", "P", "In", "In", "In", "In", "In", "In", "P", "P", "P", "P", "P", "P", "P", "Ta", "Ta", "Ta", "Ta", "Ta", "Ta", "Ta", "Ta", "Ta", "Ta", "Ta", "Ta", "C", "C", "C", "C", "C", "C", "C", "C", "C", "C", "C", "C", "Ta", "Ta", "Ta", "Ta", "Ta", "Ta", "Ta", "Ta", "Ta", "Ta", "Ta", "Ta", "C", "C", "C", "C", "C", "C", "C", "C", "C", "C", "C", "C", "Ta", "Ta", "Ta", "Ta", "Ta", "Ta", "Ta", "Ta", "Ta", "Ta", "Ta", "Ta", "C", "C", "C", "C", "C", "C", "C", "C", "C", "C", "C", "C", "Ta", "Ta", "Ta", "Ta", "Ta", "Ta", "Ta", "Ta", "Ta", "Ta", "Ta", "Ta", "C", "C", "C", "C", "C", "C", "C", "C", "C", "C", "C", "C"], "cartesian_positions_angstrom": [[-0.253, 1.336, -16.034], [1.15, 4.178, -16.028], [-5.49, 9.713, -16.014], [-3.76, 6.948, -16.01], [-4.084, 12.53, -16.012], [0.779, 9.73, -16.008], [-0.998, 12.516, -15.999], [-0.608, 6.943, -16.005], [-2.013, 4.172, -15.994], [2.547, 6.952, -15.973], [-6.859, 6.923, -15.964], [-2.361, 9.711, -15.961], [-3.992, 10.677, -14.767], [-0.483, 5.128, -14.744], [-1.829, 2.29, -14.73], [-5.654, 13.441, -14.727], [-7.083, 10.655, -14.727], [-3.639, 5.126, -14.717], [-2.226, 7.856, -14.692], [-0.854, 10.658, -14.688], [0.944, 7.871, -14.687], [-5.363, 7.872, -14.674], [-2.617, 13.421, -14.646], [-4.29, 16.202, -14.641], [-0.313, 3.261, -13.645], [0.655, 11.578, -13.602], [1.049, 5.995, -13.589], [-5.522, 11.6, -13.574], [-7.004, 8.85, -13.555], [-3.848, 8.787, -13.544], [-0.605, 8.734, -13.521], [-2.1, 6.087, -13.525], [-5.2, 5.964, -13.501], [-2.47, 11.578, -13.496], [2.447, 8.902, -13.487], [-4.203, 14.383, -13.473], [0.726, 9.824, -11.799], [-0.731, 12.434, -11.768], [-0.307, 6.834, -11.756], [-3.866, 7.074, -11.751], [0.058, 1.767, -11.712], [-4.254, 10.5, -11.712], [2.536, 6.168, -10.872], [-2.592, 14.612, -10.819], [-2.036, 10.616, -10.329], [-2.125, 6.294, -10.103], [-6.24, 10.383, -10.051], [-1.846, 1.883, -9.932], [2.047, 4.306, -8.969], [-6.228, 8.145, -8.928], [-2.113, 4.143, -8.795], [-2.228, 12.723, -8.875], [2.197, 7.993, -8.842], [-2.033, 8.494, -8.823], [0.085, -0.087, -7.363], [0.033, 4.206, -7.367], [0.081, 8.337, -7.394], [-0.13, 12.558, -7.404], [-4.168, 8.356, -7.396], [-4.255, 12.548, -7.387], [0.012, 2.066, -5.949], [-0.002, 6.272, -5.895], [0.009, 10.449, -5.942], [-4.166, 6.275, -5.912], [-4.197, 10.446, -5.926], [-4.173, 14.58, -5.855], [-6.262, 6.262, -4.428], [-6.262, 10.436, -4.428], [2.087, 6.262, -4.428], [-2.087, 2.087, -4.428], [-2.087, 6.262, -4.428], [-2.087, 10.436, -4.428], [-6.262, 8.349, -2.952], [2.087, 4.174, -2.952], [2.087, 8.349, -2.952], [-2.087, 4.174, -2.952], [-2.087, 8.349, -2.952], [-2.087, 12.524, -2.952], [0.0, 12.524, -1.476], [-4.174, 8.349, -1.476], [-4.174, 12.524, -1.476], [0.0, 0.0, -1.476], [0.0, 4.174, -1.476], [0.0, 8.349, -1.476], [-4.174, 6.262, 0.0], [-4.174, 10.436, 0.0], [-4.174, 14.611, 0.0], [0.0, 2.087, 0.0], [0.0, 6.262, 0.0], [0.0, 10.436, 0.0], [-2.087, 2.087, 1.476], [-2.087, 6.262, 1.476], [-2.087, 10.436, 1.476], [-2.087, 14.611, 1.476], [-6.262, 10.436, 1.476], [2.087, 6.262, 1.476], [-2.087, 4.174, 2.952], [-2.087, 8.349, 2.952], [-2.087, 12.524, 2.952], [-6.262, 8.349, 2.952], [2.087, 4.174, 2.952], [2.087, 8.349, 2.952], [0.0, 0.0, 4.428], [0.0, 4.174, 4.428], [0.0, 8.349, 4.428], [-4.174, 4.174, 4.428], [-4.174, 8.349, 4.428], [-4.174, 12.524, 4.428], [-0.025, 2.076, 5.908], [0.047, 6.273, 5.918], [0.019, 10.418, 5.898], [-4.142, 6.277, 5.925], [-4.206, 10.415, 5.912], [-4.208, 14.632, 5.91], [-2.106, 14.747, 7.335], [-6.302, 10.412, 7.394], [2.097, 6.318, 7.464], [-2.095, 2.029, 7.411], [-2.027, 6.251, 7.383], [-2.082, 10.339, 7.321], [-2.042, 12.537, 8.594], [2.088, 4.165, 8.837], [-1.909, 4.131, 8.836], [-2.102, 8.308, 8.903], [-6.525, 8.386, 8.954], [1.954, 8.379, 9.022], [-4.146, 4.294, 9.998], [-4.06, 12.472, 10.104], [-4.321, 8.413, 10.21], [-0.152, 8.246, 10.644], [0.112, 4.131, 10.604], [3.858, 8.583, 10.781], [-3.416, 10.465, 11.616], [0.058, 10.738, 11.674], [-6.661, 10.518, 11.675], [-4.659, 6.226, 11.669], [-3.649, 14.452, 11.682], [1.538, 6.117, 11.713], [-1.662, 6.02, 11.748], [1.618, 4.164, 13.431], [-3.579, 12.514, 13.442], [-1.774, 9.855, 13.44], [3.081, 6.935, 13.458], [-0.401, 12.544, 13.486], [-6.289, 6.889, 13.485], [-0.059, 7.003, 13.498], [-1.443, 4.261, 13.509], [-4.98, 9.828, 13.5], [0.275, 1.415, 13.556], [-3.158, 6.936, 13.544], [1.329, 9.785, 13.564], [-5.163, 13.471, 14.61], [-2.038, 13.462, 14.628], [0.06, 5.149, 14.65], [-4.808, 7.947, 14.64], [-1.659, 7.978, 14.647], [-7.916, 7.911, 14.652], [-3.062, 5.14, 14.672], [-1.327, 2.365, 14.678], [1.48, 7.923, 14.673], [-3.401, 10.694, 14.69], [-0.257, 10.702, 14.717], [-6.546, 10.694, 14.738], [-3.27, 8.858, 15.928], [-1.874, 11.651, 15.93], [1.596, 6.074, 15.937], [-3.633, 14.426, 15.934], [0.21, 3.273, 15.95], [-5.002, 11.645, 15.95], [-6.41, 8.834, 15.96], [-2.912, 3.308, 15.966], [-4.684, 6.094, 15.958], [-0.148, 8.854, 15.974], [2.988, 8.836, 15.979], [-1.541, 6.108, 15.978], [1.399, 9.81, 17.254], [3.136, 7.006, 17.245], [-3.468, 12.584, 17.241], [-1.738, 9.808, 17.248], [0.011, 7.017, 17.25], [1.748, 4.235, 17.242], [-4.869, 9.802, 17.248], [-3.135, 7.022, 17.246], [-1.38, 4.249, 17.246], [0.349, 1.454, 17.258], [-6.269, 7.009, 17.246], [-0.343, 12.592, 17.245], [-1.588, 7.963, 18.544], [0.158, 5.181, 18.545], [-6.46, 10.75, 18.551], [-4.718, 7.962, 18.539], [-2.978, 5.183, 18.548], [-1.242, 2.406, 18.553], [-7.851, 7.963, 18.541], [-1.933, 13.527, 18.542], [-0.195, 10.752, 18.549], [1.546, 7.965, 18.543], [-5.062, 13.527, 18.539], [-3.326, 10.746, 18.548], [-0.05, 8.91, 19.808], [1.693, 6.125, 19.808], [-4.917, 11.689, 19.808], [-3.181, 8.905, 19.805], [-1.438, 6.124, 19.814], [0.301, 3.343, 19.818], [-6.311, 8.902, 19.808], [-4.57, 6.123, 19.814], [-2.834, 3.346, 19.818], [3.078, 8.91, 19.811], [-3.529, 14.472, 19.808], [-1.787, 11.689, 19.813], [-3.029, 7.074, 21.077], [-1.287, 4.284, 21.075], [0.447, 1.499, 21.067], [-6.165, 7.064, 21.076], [-0.248, 12.633, 21.083], [1.489, 9.856, 21.08], [3.23, 7.065, 21.073], [-3.378, 12.634, 21.068], [-1.64, 9.848, 21.077], [0.103, 7.073, 21.077], [1.848, 4.289, 21.068], [-4.767, 9.85, 21.07], [-1.496, 8.018, 22.378], [0.26, 5.243, 22.375], [-6.358, 10.793, 22.367], [-4.628, 8.013, 22.37], [-2.884, 5.237, 22.377], [-1.141, 2.44, 22.38], [-7.753, 7.99, 22.374], [-1.852, 13.577, 22.378], [-0.117, 10.799, 22.383], [1.635, 8.011, 22.376], [-4.965, 13.586, 22.378], [-3.234, 10.787, 22.372]]}, "structure_relaxed_in_r2scan": {"lattice_angstrom": [[4.174, 8.349, 0.0], [-8.349, 8.349, 0.0], [-0.812, -0.82, 39.738]], "species": ["Ta", "Ta", "Ta", "Ta", "Ta", "Ta", "Ta", "Ta", "Ta", "Ta", "Ta", "Ta", "C", "C", "C", "C", "C", "C", "C", "C", "C", "C", "C", "C", "Ta", "Ta", "Ta", "Ta", "Ta", "Ta", "Ta", "Ta", "Ta", "Ta", "Ta", "Ta", "P", "P", "P", "P", "P", "P", "In", "In", "In", "In", "In", "In", "P", "P", "P", "P", "P", "P", "In", "In", "In", "In", "In", "In", "P", "P", "P", "P", "P", "P", "In", "In", "In", "In", "In", "In", "P", "P", "P", "P", "P", "P", "In", "In", "In", "In", "In", "In", "P", "P", "P", "P", "P", "P", "In", "In", "In", "In", "In", "In", "P", "P", "P", "P", "P", "P", "In", "In", "In", "In", "In", "In", "P", "P", "P", "P", "P", "P", "In", "In", "In", "In", "In", "In", "P", "P", "P", "P", "P", "P", "In", "In", "In", "In", "In", "In", "P", "P", "P", "P", "P", "P", "P", "Ta", "Ta", "Ta", "Ta", "Ta", "Ta", "Ta", "Ta", "Ta", "Ta", "Ta", "Ta", "C", "C", "C", "C", "C", "C", "C", "C", "C", "C", "C", "C", "Ta", "Ta", "Ta", "Ta", "Ta", "Ta", "Ta", "Ta", "Ta", "Ta", "Ta", "Ta", "C", "C", "C", "C", "C", "C", "C", "C", "C", "C", "C", "C", "Ta", "Ta", "Ta", "Ta", "Ta", "Ta", "Ta", "Ta", "Ta", "Ta", "Ta", "Ta", "C", "C", "C", "C", "C", "C", "C", "C", "C", "C", "C", "C", "Ta", "Ta", "Ta", "Ta", "Ta", "Ta", "Ta", "Ta", "Ta", "Ta", "Ta", "Ta", "C", "C", "C", "C", "C", "C", "C", "C", "C", "C", "C", "C"], "cartesian_positions_angstrom": [[-0.242, 1.364, -16.064], [1.148, 4.147, -16.047], [-5.51, 9.72, -16.027], [-3.751, 6.963, -16.024], [-4.082, 12.542, -16.03], [0.802, 9.716, -16.028], [-0.975, 12.507, -16.021], [-0.603, 6.939, -16.05], [-2.021, 4.18, -15.982], [2.538, 6.97, -15.986], [-6.847, 6.906, -15.967], [-2.341, 9.707, -15.967], [-3.988, 10.687, -14.784], [-0.465, 5.126, -14.784], [-1.826, 2.308, -14.766], [-5.645, 13.435, -14.759], [-7.083, 10.659, -14.762], [-3.633, 5.142, -14.743], [-2.21, 7.867, -14.721], [-0.838, 10.685, -14.719], [0.944, 7.863, -14.73], [-5.347, 7.887, -14.708], [-2.607, 13.428, -14.687], [-4.277, 16.219, -14.706], [-0.302, 3.258, -13.653], [0.659, 11.6, -13.604], [1.062, 5.982, -13.621], [-5.533, 11.583, -13.575], [-7.0, 8.843, -13.588], [-3.858, 8.801, -13.551], [-0.574, 8.749, -13.566], [-2.085, 6.098, -13.554], [-5.201, 5.979, -13.521], [-2.478, 11.638, -13.508], [2.459, 8.908, -13.535], [-4.218, 14.403, -13.49], [0.752, 9.83, -11.827], [-0.771, 12.415, -11.778], [-0.326, 6.808, -11.776], [-3.834, 7.1, -11.76], [0.039, 1.706, -11.731], [-4.189, 10.592, -11.722], [2.505, 6.174, -10.912], [-2.604, 14.622, -10.826], [-2.049, 10.6, -10.256], [-2.124, 6.256, -10.096], [-6.239, 10.399, -10.107], [-1.842, 1.899, -9.934], [2.04, 4.313, -8.994], [-6.229, 8.16, -8.961], [-2.124, 4.133, -8.76], [-2.224, 12.736, -8.869], [2.193, 7.999, -8.855], [-2.018, 8.459, -8.8], [0.084, -0.083, -7.38], [0.041, 4.199, -7.37], [0.103, 8.328, -7.382], [-0.138, 12.558, -7.379], [-4.178, 8.359, -7.408], [-4.269, 12.548, -7.397], [0.012, 2.061, -5.944], [-0.002, 6.263, -5.886], [0.006, 10.443, -5.926], [-4.167, 6.286, -5.905], [-4.198, 10.447, -5.926], [-4.176, 14.585, -5.859], [-6.262, 6.262, -4.428], [-6.262, 10.436, -4.428], [2.087, 6.262, -4.428], [-2.087, 2.087, -4.428], [-2.087, 6.262, -4.428], [-2.087, 10.436, -4.428], [-6.262, 8.349, -2.952], [2.087, 4.174, -2.952], [2.087, 8.349, -2.952], [-2.087, 4.174, -2.952], [-2.087, 8.349, -2.952], [-2.087, 12.524, -2.952], [0.0, 12.524, -1.476], [-4.174, 8.349, -1.476], [-4.174, 12.524, -1.476], [0.0, 0.0, -1.476], [0.0, 4.174, -1.476], [0.0, 8.349, -1.476], [-4.174, 6.262, 0.0], [-4.174, 10.436, 0.0], [-4.174, 14.611, 0.0], [0.0, 2.087, 0.0], [0.0, 6.262, 0.0], [0.0, 10.436, 0.0], [-2.087, 2.087, 1.476], [-2.087, 6.262, 1.476], [-2.087, 10.436, 1.476], [-2.087, 14.611, 1.476], [-6.262, 10.436, 1.476], [2.087, 6.262, 1.476], [-2.087, 4.174, 2.952], [-2.087, 8.349, 2.952], [-2.087, 12.524, 2.952], [-6.262, 8.349, 2.952], [2.087, 4.174, 2.952], [2.087, 8.349, 2.952], [0.0, 0.0, 4.428], [0.0, 4.174, 4.428], [0.0, 8.349, 4.428], [-4.174, 4.174, 4.428], [-4.174, 8.349, 4.428], [-4.174, 12.524, 4.428], [-0.032, 2.082, 5.9], [0.051, 6.268, 5.9], [0.026, 10.425, 5.888], [-4.166, 6.274, 5.921], [-4.205, 10.424, 5.91], [-4.216, 14.627, 5.905], [-2.126, 14.749, 7.353], [-6.308, 10.463, 7.392], [2.092, 6.298, 7.47], [-2.1, 2.042, 7.421], [-2.03, 6.225, 7.354], [-2.072, 10.373, 7.315], [-2.087, 12.548, 8.642], [2.014, 4.182, 8.892], [-1.953, 4.143, 8.856], [-2.036, 8.302, 8.843], [-6.53, 8.428, 8.938], [1.988, 8.372, 9.01], [-4.181, 4.275, 10.048], [-4.119, 12.439, 10.156], [-4.266, 8.409, 10.054], [-0.109, 8.203, 10.608], [-0.002, 3.997, 10.68], [3.883, 8.548, 10.78], [-3.38, 10.393, 11.6], [0.016, 10.678, 11.661], [-6.555, 10.552, 11.663], [-4.62, 6.331, 11.628], [-3.562, 14.467, 11.668], [1.604, 6.085, 11.686], [-1.671, 6.054, 11.718], [1.665, 4.221, 13.44], [-3.537, 12.535, 13.446], [-1.724, 9.822, 13.401], [3.13, 6.943, 13.459], [-0.337, 12.578, 13.455], [-6.218, 6.892, 13.489], [-0.022, 7.007, 13.487], [-1.39, 4.257, 13.494], [-4.922, 9.806, 13.495], [0.31, 1.451, 13.51], [-3.113, 6.945, 13.555], [1.38, 9.816, 13.518], [-5.114, 13.462, 14.626], [-1.979, 13.458, 14.622], [0.102, 5.164, 14.659], [-4.766, 7.958, 14.663], [-1.619, 7.976, 14.665], [-7.88, 7.954, 14.642], [-3.009, 5.144, 14.676], [-1.282, 2.368, 14.678], [1.508, 7.953, 14.661], [-3.357, 10.706, 14.68], [-0.218, 10.724, 14.69], [-6.508, 10.684, 14.729], [-3.216, 8.868, 15.919], [-1.846, 11.68, 15.902], [1.652, 6.08, 15.914], [-3.57, 14.425, 15.91], [0.231, 3.303, 15.93], [-4.99, 11.671, 15.934], [-6.356, 8.832, 15.96], [-2.864, 3.328, 15.928], [-4.624, 6.086, 15.96], [-0.116, 8.867, 15.952], [3.005, 8.867, 15.968], [-1.49, 6.092, 15.963], [1.417, 9.808, 17.253], [3.162, 7.013, 17.237], [-3.45, 12.578, 17.237], [-1.71, 9.814, 17.24], [0.037, 7.023, 17.248], [1.764, 4.242, 17.249], [-4.842, 9.808, 17.242], [-3.11, 7.022, 17.256], [-1.366, 4.243, 17.254], [0.375, 1.456, 17.25], [-6.235, 7.006, 17.248], [-0.327, 12.587, 17.251], [-1.604, 7.955, 18.589], [0.148, 5.159, 18.579], [-6.464, 10.744, 18.574], [-4.722, 7.96, 18.577], [-2.971, 5.167, 18.593], [-1.25, 2.398, 18.586], [-7.854, 7.94, 18.571], [-1.952, 13.525, 18.577], [-0.194, 10.741, 18.562], [1.536, 7.951, 18.585], [-5.057, 13.52, 18.576], [-3.327, 10.718, 18.571], [-0.063, 8.892, 19.827], [1.678, 6.105, 19.824], [-4.935, 11.674, 19.826], [-3.199, 8.893, 19.832], [-1.446, 6.102, 19.828], [0.284, 3.337, 19.831], [-6.319, 8.881, 19.829], [-4.59, 6.104, 19.833], [-2.859, 3.33, 19.83], [3.068, 8.88, 19.829], [-3.546, 14.462, 19.834], [-1.795, 11.676, 19.825], [-3.051, 7.069, 21.066], [-1.325, 4.256, 21.081], [0.429, 1.482, 21.036], [-6.204, 7.04, 21.089], [-0.265, 12.608, 21.092], [1.455, 9.844, 21.074], [3.216, 7.036, 21.094], [-3.404, 12.617, 21.067], [-1.668, 9.819, 21.076], [0.064, 7.048, 21.076], [1.804, 4.265, 21.082], [-4.786, 9.829, 21.091], [-1.549, 7.986, 22.415], [0.201, 5.199, 22.406], [-6.408, 10.752, 22.401], [-4.677, 7.979, 22.415], [-2.942, 5.207, 22.414], [-1.198, 2.41, 22.4], [-7.804, 7.968, 22.402], [-1.895, 13.542, 22.413], [-0.165, 10.762, 22.419], [1.586, 7.974, 22.399], [-5.02, 13.546, 22.41], [-3.284, 10.758, 22.415]]}}, {"contact_face": "(100)", "contact_strains_percent": [-1.4, -1.4], "area_angstrom2": 87.1, "formula": "C48In40P44Ta54", "electron_barrier_eV": 0.32, "hole_barrier_eV": 1.01, "interface_energy_J_per_m2": 1.23, "rough_electron_barriers_at_the_semiconductors_upper_and_lower_faces_from_the_field_in_its_middle_eV": [0.43, 0.21], "k_mesh": [4, 4, 1], "largest_force_eV_per_angstrom": 0.111, "relaxation_settled": true, "thickest_mixed_layer_angstrom": 0.0, "contact_atoms": 102, "contact_atoms_over_3.6_angstrom_from_the_semiconductors": 66, "structure_from_the_learned_potential": {"lattice_angstrom": [[4.174, 8.349, 0.0], [-8.349, 4.174, 0.0], [-2.056, -2.137, 38.138]], "species": ["C", "C", "C", "C", "C", "C", "C", "C", "C", "Ta", "Ta", "Ta", "Ta", "Ta", "Ta", "Ta", "Ta", "Ta", "Ta", "Ta", "Ta", "Ta", "Ta", "Ta", "Ta", "Ta", "Ta", "C", "C", "C", "C", "C", "C", "P", "P", "P", "P", "In", "In", "In", "In", "In", "P", "P", "P", "P", "P", "In", "In", "In", "In", "In", "P", "P", "P", "P", "P", "In", "In", "In", "In", "In", "P", "P", "P", "P", "P", "In", "In", "In", "In", "In", "P", "P", "P", "P", "P", "In", "In", "In", "In", "In", "P", "P", "P", "P", "P", "In", "In", "In", "In", "In", "P", "P", "P", "P", "P", "In", "In", "In", "In", "In", "P", "P", "P", "P", "P", "In", "In", "In", "In", "In", "P", "P", "P", "P", "P", "C", "C", "C", "Ta", "C", "C", "C", "Ta", "Ta", "Ta", "Ta", "Ta", "Ta", "Ta", "Ta", "Ta", "Ta", "Ta", "Ta", "Ta", "Ta", "Ta", "Ta", "Ta", "C", "C", "C", "C", "C", "C", "C", "C", "C", "C", "C", "C", "C", "C", "C", "C", "C", "C", "Ta", "Ta", "Ta", "Ta", "Ta", "Ta", "Ta", "Ta", "Ta", "C", "C", "C", "C", "C", "C", "C", "C", "C", "Ta", "Ta", "Ta", "Ta", "Ta", "Ta", "Ta", "Ta", "Ta"], "cartesian_positions_angstrom": [[-2.448, 3.366, -15.677], [1.716, 4.77, -15.68], [3.123, 7.549, -15.658], [0.342, 1.966, -15.674], [-1.05, 6.168, -15.675], [0.332, 8.929, -15.652], [-5.237, 4.764, -15.654], [-2.44, 10.332, -15.646], [-3.829, 7.534, -15.642], [-4.52, 9.624, -15.79], [-4.528, 2.664, -15.802], [-1.781, 1.285, -15.796], [-0.378, 4.063, -15.762], [-3.149, 5.444, -15.756], [-5.904, 6.867, -15.745], [-1.756, 8.28, -15.714], [-7.309, 4.028, -15.7], [1.048, 6.877, -15.652], [1.684, 4.699, -13.606], [0.4, 1.976, -13.605], [-2.407, 3.438, -13.586], [3.204, 7.522, -13.562], [-1.12, 6.146, -13.548], [-5.259, 4.79, -13.539], [-3.812, 7.497, -13.53], [0.283, 8.928, -13.5], [-2.452, 10.342, -13.492], [-1.778, 8.258, -13.449], [-3.157, 5.447, -13.435], [-0.352, 4.075, -13.446], [-7.299, 4.072, -13.413], [-5.931, 6.841, -13.369], [1.049, 6.822, -13.322], [-1.682, 1.308, -12.353], [-4.532, 9.663, -12.131], [-4.505, 2.667, -12.093], [0.322, 7.128, -11.643], [-2.416, 6.367, -10.614], [-5.506, 6.196, -10.602], [-2.191, 10.458, -10.273], [2.273, 6.255, -10.116], [-2.506, 2.079, -10.084], [-6.252, 8.188, -8.966], [-2.111, 4.303, -8.955], [-6.295, 4.276, -8.931], [-2.06, 8.317, -8.905], [2.119, 8.343, -8.67], [-0.044, 8.312, -7.312], [-4.205, 4.195, -7.413], [-4.174, 8.336, -7.419], [0.081, 0.048, -7.3], [-0.006, 4.15, -7.472], [-4.176, 2.104, -5.925], [-4.175, 6.266, -5.92], [-4.166, 10.42, -5.925], [0.003, 2.139, -5.893], [-0.004, 6.198, -5.917], [2.087, 6.262, -4.428], [-2.087, 2.087, -4.428], [-2.087, 6.262, -4.428], [-2.087, 10.436, -4.428], [-6.262, 6.262, -4.428], [2.087, 8.349, -2.952], [-2.087, 4.174, -2.952], [-2.087, 8.349, -2.952], [-6.262, 4.174, -2.952], [2.087, 4.174, -2.952], [-4.174, 8.349, -1.476], [0.0, 0.0, -1.476], [0.0, 4.174, -1.476], [0.0, 8.349, -1.476], [-4.174, 4.174, -1.476], [-4.174, 10.436, 0.0], [0.0, 2.087, 0.0], [0.0, 6.262, 0.0], [-4.174, 2.087, 0.0], [-4.174, 6.262, 0.0], [-2.087, 6.262, 1.476], [-2.087, 10.436, 1.476], [-6.262, 6.262, 1.476], [2.087, 6.262, 1.476], [-2.087, 2.087, 1.476], [-2.087, 8.349, 2.952], [-6.262, 4.174, 2.952], [2.087, 4.174, 2.952], [2.087, 8.349, 2.952], [-2.087, 4.174, 2.952], [0.0, 4.174, 4.428], [0.0, 8.349, 4.428], [-4.174, 4.174, 4.428], [-4.174, 8.349, 4.428], [0.0, 0.0, 4.428], [0.023, 6.249, 5.917], [-4.172, 2.087, 5.934], [-4.188, 6.258, 5.87], [-4.14, 10.446, 5.913], [-0.049, 2.09, 5.935], [-6.272, 6.277, 7.332], [2.132, 6.232, 7.372], [-2.125, 2.11, 7.465], [-2.107, 6.241, 7.317], [-2.071, 10.472, 7.428], [-2.19, 8.305, 8.796], [-6.147, 8.315, 8.862], [-6.152, 4.254, 8.883], [2.093, 8.299, 8.906], [-2.207, 4.246, 8.94], [0.033, 4.282, 10.146], [-0.109, 8.122, 10.204], [-8.264, 4.183, 10.259], [-4.104, 7.793, 10.531], [-4.218, 4.66, 10.634], [-3.757, 10.35, 11.598], [-0.746, 2.171, 11.624], [-0.3, 9.672, 12.221], [-1.678, 6.795, 12.305], [1.034, 5.384, 12.313], [-3.114, 10.989, 13.261], [-0.292, 2.664, 13.356], [-5.916, 5.437, 13.425], [-3.864, 6.1, 13.457], [-3.082, 4.034, 13.442], [2.451, 8.191, 13.474], [-4.494, 8.192, 13.49], [-2.448, 8.905, 13.51], [0.423, 7.537, 13.557], [-5.16, 3.424, 13.536], [-2.419, 1.945, 13.563], [-7.991, 4.713, 13.581], [-5.251, 10.298, 13.59], [-1.075, 4.705, 13.603], [-6.511, 7.484, 13.646], [-3.105, 10.952, 15.709], [-0.334, 2.627, 15.734], [-3.129, 4.017, 15.735], [2.425, 8.182, 15.752], [-5.874, 5.398, 15.755], [-1.713, 6.816, 15.778], [-4.482, 8.192, 15.764], [-0.334, 9.583, 15.801], [1.061, 5.428, 15.825], [-3.797, 6.107, 15.636], [-5.204, 3.315, 15.65], [-2.41, 8.885, 15.652], [-7.989, 4.706, 15.683], [0.354, 7.5, 15.685], [-2.41, 1.932, 15.695], [-1.028, 4.715, 15.704], [-6.589, 7.497, 15.719], [-5.189, 10.277, 15.724], [-4.501, 8.192, 18.002], [-1.72, 6.802, 17.975], [1.059, 5.407, 18.008], [-5.899, 5.41, 17.995], [-3.108, 4.021, 17.986], [-0.325, 2.63, 17.971], [-3.11, 10.98, 17.956], [-0.333, 9.587, 17.984], [2.459, 8.194, 18.0], [-5.189, 3.337, 17.884], [-2.411, 1.934, 17.903], [-7.983, 4.717, 17.898], [-2.427, 8.892, 17.886], [0.378, 7.502, 17.902], [-5.195, 10.282, 17.92], [-3.812, 6.101, 17.891], [-1.032, 4.71, 17.898], [-6.578, 7.493, 17.914], [-3.809, 6.1, 20.157], [-1.025, 4.707, 20.204], [-6.594, 7.49, 20.171], [-5.203, 3.319, 20.144], [-2.415, 1.929, 20.152], [-7.978, 4.71, 20.162], [-2.413, 8.885, 20.154], [0.363, 7.494, 20.169], [-5.196, 10.277, 20.178], [-0.321, 9.596, 20.248], [2.466, 8.189, 20.266], [-3.114, 10.979, 20.25], [-1.732, 6.782, 20.254], [1.069, 5.409, 20.271], [-4.502, 8.191, 20.256], [-3.116, 4.017, 20.246], [-0.336, 2.617, 20.253], [-5.887, 5.4, 20.257]]}, "structure_relaxed_in_r2scan": {"lattice_angstrom": [[4.174, 8.349, 0.0], [-8.349, 4.174, 0.0], [-1.945, -2.177, 38.139]], "species": ["C", "C", "C", "C", "C", "C", "C", "C", "C", "Ta", "Ta", "Ta", "Ta", "Ta", "Ta", "Ta", "Ta", "Ta", "Ta", "Ta", "Ta", "Ta", "Ta", "Ta", "Ta", "Ta", "Ta", "C", "C", "C", "C", "C", "C", "P", "P", "P", "P", "In", "In", "In", "In", "In", "P", "P", "P", "P", "P", "In", "In", "In", "In", "In", "P", "P", "P", "P", "P", "In", "In", "In", "In", "In", "P", "P", "P", "P", "P", "In", "In", "In", "In", "In", "P", "P", "P", "P", "P", "In", "In", "In", "In", "In", "P", "P", "P", "P", "P", "In", "In", "In", "In", "In", "P", "P", "P", "P", "P", "In", "In", "In", "In", "In", "P", "P", "P", "P", "P", "In", "In", "In", "In", "In", "P", "P", "P", "P", "P", "C", "C", "C", "Ta", "C", "C", "C", "Ta", "Ta", "Ta", "Ta", "Ta", "Ta", "Ta", "Ta", "Ta", "Ta", "Ta", "Ta", "Ta", "Ta", "Ta", "Ta", "Ta", "C", "C", "C", "C", "C", "C", "C", "C", "C", "C", "C", "C", "C", "C", "C", "C", "C", "C", "Ta", "Ta", "Ta", "Ta", "Ta", "Ta", "Ta", "Ta", "Ta", "C", "C", "C", "C", "C", "C", "C", "C", "C", "Ta", "Ta", "Ta", "Ta", "Ta", "Ta", "Ta", "Ta", "Ta"], "cartesian_positions_angstrom": [[-2.455, 3.426, -15.681], [1.709, 4.804, -15.659], [3.124, 7.596, -15.659], [0.336, 1.992, -15.66], [-1.057, 6.2, -15.673], [0.324, 8.951, -15.671], [-5.252, 4.792, -15.656], [-2.445, 10.374, -15.631], [-3.827, 7.572, -15.63], [-4.527, 9.651, -15.735], [-4.518, 2.695, -15.731], [-1.792, 1.348, -15.726], [-0.383, 4.082, -15.722], [-3.162, 5.486, -15.712], [-5.926, 6.903, -15.712], [-1.761, 8.325, -15.654], [-7.327, 4.058, -15.686], [1.053, 6.902, -15.655], [1.669, 4.727, -13.57], [0.383, 2.015, -13.572], [-2.412, 3.479, -13.559], [3.159, 7.59, -13.565], [-1.121, 6.166, -13.533], [-5.265, 4.854, -13.52], [-3.813, 7.534, -13.486], [0.292, 8.943, -13.494], [-2.442, 10.38, -13.457], [-1.782, 8.278, -13.417], [-3.158, 5.478, -13.405], [-0.365, 4.111, -13.384], [-7.315, 4.101, -13.406], [-5.94, 6.881, -13.356], [1.01, 6.878, -13.297], [-1.692, 1.342, -12.349], [-4.548, 9.748, -12.143], [-4.52, 2.693, -12.14], [0.294, 7.111, -11.586], [-2.48, 6.389, -10.567], [-5.556, 6.148, -10.57], [-2.266, 10.471, -10.346], [2.232, 6.207, -10.105], [-2.53, 2.128, -10.102], [-6.257, 8.15, -8.939], [-2.106, 4.323, -8.931], [-6.313, 4.237, -8.9], [-2.046, 8.364, -8.91], [2.108, 8.354, -8.718], [-0.028, 8.314, -7.327], [-4.205, 4.188, -7.411], [-4.163, 8.333, -7.424], [0.046, 0.049, -7.31], [-0.002, 4.146, -7.448], [-4.176, 2.103, -5.918], [-4.178, 6.264, -5.912], [-4.169, 10.417, -5.923], [0.001, 2.13, -5.88], [-0.004, 6.208, -5.91], [2.087, 6.262, -4.428], [-2.087, 2.087, -4.428], [-2.087, 6.262, -4.428], [-2.087, 10.436, -4.428], [-6.262, 6.262, -4.428], [2.087, 8.349, -2.952], [-2.087, 4.174, -2.952], [-2.087, 8.349, -2.952], [-6.262, 4.174, -2.952], [2.087, 4.174, -2.952], [-4.174, 8.349, -1.476], [0.0, 0.0, -1.476], [0.0, 4.174, -1.476], [0.0, 8.349, -1.476], [-4.174, 4.174, -1.476], [-4.174, 10.436, 0.0], [0.0, 2.087, 0.0], [0.0, 6.262, 0.0], [-4.174, 2.087, 0.0], [-4.174, 6.262, 0.0], [-2.087, 6.262, 1.476], [-2.087, 10.436, 1.476], [-6.262, 6.262, 1.476], [2.087, 6.262, 1.476], [-2.087, 2.087, 1.476], [-2.087, 8.349, 2.952], [-6.262, 4.174, 2.952], [2.087, 4.174, 2.952], [2.087, 8.349, 2.952], [-2.087, 4.174, 2.952], [0.0, 4.174, 4.428], [0.0, 8.349, 4.428], [-4.174, 4.174, 4.428], [-4.174, 8.349, 4.428], [0.0, 0.0, 4.428], [0.004, 6.253, 5.898], [-4.173, 2.087, 5.932], [-4.194, 6.254, 5.864], [-4.161, 10.447, 5.896], [-0.073, 2.088, 5.924], [-6.296, 6.277, 7.316], [2.105, 6.254, 7.361], [-2.136, 2.125, 7.496], [-2.112, 6.211, 7.335], [-2.092, 10.462, 7.41], [-2.224, 8.299, 8.771], [-6.161, 8.329, 8.815], [-6.195, 4.243, 8.85], [2.039, 8.293, 8.928], [-2.219, 4.246, 8.989], [0.054, 4.24, 10.155], [-0.188, 8.113, 10.236], [-8.293, 4.069, 10.262], [-4.162, 7.686, 10.465], [-4.316, 4.508, 10.695], [-3.665, 10.231, 11.565], [-0.614, 2.143, 11.627], [-0.199, 9.627, 12.322], [-1.572, 6.782, 12.289], [1.132, 5.362, 12.327], [-3.044, 10.943, 13.27], [-0.216, 2.594, 13.408], [-5.786, 5.427, 13.531], [-3.737, 6.099, 13.586], [-2.971, 4.017, 13.528], [2.564, 8.176, 13.53], [-4.391, 8.167, 13.56], [-2.344, 8.883, 13.584], [0.524, 7.495, 13.61], [-5.05, 3.395, 13.583], [-2.303, 1.918, 13.626], [-7.883, 4.674, 13.68], [-5.136, 10.271, 13.622], [-0.956, 4.674, 13.637], [-6.424, 7.481, 13.688], [-2.988, 10.954, 15.792], [-0.221, 2.636, 15.803], [-3.028, 4.0, 15.788], [2.524, 8.16, 15.791], [-5.762, 5.384, 15.835], [-1.592, 6.796, 15.803], [-4.4, 8.185, 15.795], [-0.232, 9.584, 15.805], [1.164, 5.408, 15.822], [-3.688, 6.102, 15.728], [-5.094, 3.311, 15.731], [-2.316, 8.874, 15.74], [-7.884, 4.706, 15.767], [0.466, 7.494, 15.762], [-2.296, 1.916, 15.77], [-0.939, 4.699, 15.759], [-6.476, 7.478, 15.783], [-5.076, 10.272, 15.782], [-4.387, 8.186, 18.031], [-1.616, 6.799, 18.004], [1.165, 5.397, 18.011], [-5.801, 5.404, 18.042], [-2.993, 4.009, 18.02], [-0.225, 2.623, 18.007], [-3.008, 10.961, 17.995], [-0.225, 9.573, 18.003], [2.57, 8.193, 18.029], [-5.083, 3.321, 17.961], [-2.316, 1.918, 17.967], [-7.873, 4.698, 17.965], [-2.318, 8.873, 17.953], [0.492, 7.487, 17.954], [-5.105, 10.268, 17.981], [-3.719, 6.089, 17.965], [-0.922, 4.716, 17.948], [-6.473, 7.496, 17.98], [-3.692, 6.09, 20.218], [-0.928, 4.71, 20.242], [-6.488, 7.488, 20.234], [-5.097, 3.322, 20.205], [-2.304, 1.934, 20.205], [-7.879, 4.698, 20.224], [-2.315, 8.88, 20.23], [0.472, 7.48, 20.233], [-5.086, 10.284, 20.22], [-0.214, 9.579, 20.272], [2.553, 8.188, 20.281], [-2.989, 10.972, 20.266], [-1.62, 6.797, 20.271], [1.172, 5.386, 20.279], [-4.409, 8.182, 20.268], [-3.015, 3.999, 20.258], [-0.219, 2.619, 20.282], [-5.785, 5.418, 20.266]]}}, {"contact_face": "(110)", "contact_strains_percent": [4.6, -1.4], "area_angstrom2": 87.1, "formula": "C37In40P45Ta47", "electron_barrier_eV": 0.55, "hole_barrier_eV": 0.79, "interface_energy_J_per_m2": 1.1, "k_mesh": [4, 4, 1], "largest_force_eV_per_angstrom": 0.112, "relaxation_settled": true, "thickest_mixed_layer_angstrom": 0.0, "contact_atoms": 84, "contact_atoms_over_3.6_angstrom_from_the_semiconductors": 47, "structure_from_the_learned_potential": {"lattice_angstrom": [[4.174, 8.349, 0.0], [-8.349, 4.174, 0.0], [1.665, -2.918, 36.934]], "species": ["Ta", "C", "Ta", "Ta", "C", "Ta", "Ta", "C", "C", "C", "C", "Ta", "Ta", "Ta", "Ta", "Ta", "Ta", "Ta", "C", "C", "C", "C", "C", "C", "Ta", "Ta", "Ta", "Ta", "Ta", "C", "Ta", "P", "P", "P", "P", "P", "P", "In", "In", "In", "In", "In", "P", "P", "P", "P", "P", "In", "In", "In", "In", "In", "P", "P", "P", "P", "P", "In", "In", "In", "In", "In", "P", "P", "P", "P", "P", "In", "In", "In", "In", "In", "P", "P", "P", "P", "P", "In", "In", "In", "In", "In", "P", "P", "P", "P", "P", "In", "In", "In", "In", "In", "P", "P", "P", "P", "P", "In", "In", "In", "In", "In", "P", "P", "P", "P", "P", "In", "In", "In", "In", "In", "P", "P", "P", "P", "Ta", "Ta", "Ta", "Ta", "Ta", "C", "C", "C", "C", "C", "Ta", "C", "Ta", "Ta", "Ta", "Ta", "Ta", "Ta", "C", "C", "C", "C", "Ta", "Ta", "C", "C", "Ta", "Ta", "Ta", "Ta", "Ta", "Ta", "Ta", "Ta", "Ta", "C", "C", "C", "C", "C", "C", "Ta", "Ta", "Ta", "Ta", "Ta", "Ta", "C", "C", "C", "C", "C", "C"], "cartesian_positions_angstrom": [[-3.84, 9.181, -16.245], [-2.825, 11.294, -16.252], [-5.918, 5.023, -16.242], [1.705, 6.413, -16.244], [2.789, 8.482, -16.241], [-3.127, 3.655, -16.211], [-1.106, 7.763, -16.212], [-0.029, 9.888, -16.238], [-4.898, 7.112, -16.201], [0.668, 4.316, -16.18], [-2.126, 5.715, -16.19], [-0.376, 2.23, -16.179], [1.393, 9.182, -14.724], [-1.435, 10.604, -14.715], [-4.186, 11.996, -14.683], [-6.293, 7.803, -14.654], [-3.508, 6.425, -14.66], [-0.722, 5.011, -14.655], [-5.225, 9.892, -14.653], [-4.522, 4.316, -14.631], [0.294, 7.12, -14.629], [-7.323, 5.721, -14.619], [-1.763, 2.922, -14.59], [-2.446, 8.507, -14.596], [1.717, 6.401, -13.272], [-5.926, 5.05, -13.257], [-3.859, 9.229, -13.235], [-3.227, 3.456, -13.216], [-0.98, 7.94, -13.191], [-0.046, 9.898, -13.16], [-0.358, 2.22, -13.128], [2.734, 8.462, -12.623], [-2.181, 5.685, -12.594], [0.638, 4.364, -12.583], [-2.765, 11.306, -12.587], [-4.85, 7.136, -12.523], [0.054, 9.77, -11.389], [-6.832, 6.165, -10.57], [-1.724, 2.127, -10.399], [1.912, 6.29, -10.371], [-1.24, 6.384, -10.205], [-2.076, 10.439, -10.159], [-6.327, 8.249, -8.99], [-2.007, 4.24, -8.916], [-6.299, 4.244, -8.859], [2.16, 8.385, -8.832], [-2.159, 8.323, -8.774], [0.032, 8.413, -7.366], [-4.131, 4.224, -7.46], [-4.306, 8.269, -7.408], [0.005, -0.042, -7.311], [0.027, 4.158, -7.368], [-4.169, 2.153, -5.921], [-4.181, 6.238, -5.895], [-4.181, 10.365, -5.908], [0.007, 2.078, -5.887], [0.008, 6.277, -5.923], [2.087, 6.262, -4.428], [-2.087, 2.087, -4.428], [-2.087, 6.262, -4.428], [-2.087, 10.436, -4.428], [-6.262, 6.262, -4.428], [2.087, 8.349, -2.952], [-2.087, 4.174, -2.952], [-2.087, 8.349, -2.952], [-6.262, 4.174, -2.952], [2.087, 4.174, -2.952], [-4.174, 8.349, -1.476], [0.0, 0.0, -1.476], [0.0, 4.174, -1.476], [0.0, 8.349, -1.476], [-4.174, 4.174, -1.476], [-4.174, 10.436, 0.0], [0.0, 2.087, 0.0], [0.0, 6.262, 0.0], [-4.174, 2.087, 0.0], [-4.174, 6.262, 0.0], [-2.087, 6.262, 1.476], [-2.087, 10.436, 1.476], [-6.262, 6.262, 1.476], [2.087, 6.262, 1.476], [-2.087, 2.087, 1.476], [-2.087, 8.349, 2.952], [-6.262, 4.174, 2.952], [2.087, 4.174, 2.952], [2.087, 8.349, 2.952], [-2.087, 4.174, 2.952], [0.0, 4.174, 4.428], [0.0, 8.349, 4.428], [-4.174, 4.174, 4.428], [-4.174, 8.349, 4.428], [0.0, 0.0, 4.428], [-0.012, 6.264, 5.92], [-4.167, 2.094, 5.89], [-4.154, 6.245, 5.911], [-4.199, 10.434, 5.897], [0.01, 2.093, 5.911], [-6.236, 6.248, 7.387], [2.071, 6.269, 7.405], [-2.096, 2.053, 7.379], [-2.088, 6.272, 7.423], [-2.089, 10.492, 7.335], [-2.138, 8.432, 8.842], [-6.394, 4.165, 8.887], [2.086, 8.357, 8.904], [-6.248, 8.334, 8.887], [-2.033, 4.13, 8.923], [-4.227, 4.343, 10.244], [-0.064, 7.99, 10.284], [0.043, 3.34, 10.313], [-4.209, 9.043, 10.364], [4.077, 8.379, 10.7], [-3.452, 6.872, 12.317], [-1.474, 11.129, 12.333], [1.793, 4.289, 12.37], [1.416, 9.699, 12.414], [3.042, 6.281, 12.931], [0.791, 2.147, 12.974], [-2.512, 9.037, 12.972], [-4.59, 4.864, 13.027], [0.282, 7.647, 13.059], [-6.066, 5.595, 14.325], [-3.924, 9.751, 14.334], [-0.451, 2.815, 14.402], [-3.226, 4.211, 14.395], [-1.12, 8.363, 14.386], [-4.992, 7.645, 14.391], [1.684, 6.974, 14.405], [-2.858, 11.848, 14.435], [-4.208, 2.17, 14.433], [2.689, 9.097, 14.507], [-2.266, 6.244, 14.506], [0.614, 4.833, 14.536], [-1.825, 3.534, 15.908], [-1.503, 11.147, 15.939], [-3.578, 6.98, 15.949], [1.99, 4.201, 15.963], [1.314, 9.762, 15.972], [3.082, 6.324, 15.944], [-2.522, 9.079, 15.949], [4.094, 8.356, 15.99], [-0.813, 5.57, 15.994], [0.24, 7.614, 15.979], [0.947, 2.033, 16.029], [-4.686, 4.88, 16.04], [-2.873, 11.832, 17.558], [-4.958, 7.688, 17.503], [2.7, 9.07, 17.569], [0.593, 4.881, 17.575], [-0.097, 10.46, 17.517], [-2.192, 6.275, 17.565], [-1.142, 8.366, 17.536], [-3.245, 4.193, 17.562], [-3.916, 9.757, 17.549], [-6.018, 5.593, 17.606], [1.66, 6.967, 17.557], [-0.445, 2.798, 17.57], [3.042, 6.272, 19.143], [0.947, 2.105, 19.171], [0.244, 7.677, 19.133], [-1.844, 3.506, 19.125], [-2.521, 9.067, 19.13], [-4.628, 4.888, 19.164], [-3.581, 6.976, 19.13], [-1.484, 11.148, 19.139], [1.988, 4.192, 19.128], [4.087, 8.355, 19.142], [-0.793, 5.587, 19.126], [1.298, 9.755, 19.125]]}, "structure_relaxed_in_r2scan": {"lattice_angstrom": [[4.174, 8.349, 0.0], [-8.349, 4.174, 0.0], [1.746, -2.935, 36.934]], "species": ["Ta", "C", "Ta", "Ta", "C", "Ta", "Ta", "C", "C", "C", "C", "Ta", "Ta", "Ta", "Ta", "Ta", "Ta", "Ta", "C", "C", "C", "C", "C", "C", "Ta", "Ta", "Ta", "Ta", "Ta", "C", "Ta", "P", "P", "P", "P", "P", "P", "In", "In", "In", "In", "In", "P", "P", "P", "P", "P", "In", "In", "In", "In", "In", "P", "P", "P", "P", "P", "In", "In", "In", "In", "In", "P", "P", "P", "P", "P", "In", "In", "In", "In", "In", "P", "P", "P", "P", "P", "In", "In", "In", "In", "In", "P", "P", "P", "P", "P", "In", "In", "In", "In", "In", "P", "P", "P", "P", "P", "In", "In", "In", "In", "In", "P", "P", "P", "P", "P", "In", "In", "In", "In", "In", "P", "P", "P", "P", "Ta", "Ta", "Ta", "Ta", "Ta", "C", "C", "C", "C", "C", "Ta", "C", "Ta", "Ta", "Ta", "Ta", "Ta", "Ta", "C", "C", "C", "C", "Ta", "Ta", "C", "C", "Ta", "Ta", "Ta", "Ta", "Ta", "Ta", "Ta", "Ta", "Ta", "C", "C", "C", "C", "C", "C", "Ta", "Ta", "Ta", "Ta", "Ta", "Ta", "C", "C", "C", "C", "C", "C"], "cartesian_positions_angstrom": [[-3.817, 9.182, -16.201], [-2.788, 11.308, -16.243], [-5.888, 5.061, -16.229], [1.768, 6.442, -16.203], [2.812, 8.511, -16.241], [-3.145, 3.598, -16.22], [-1.032, 7.853, -16.18], [0.012, 9.918, -16.224], [-4.861, 7.113, -16.228], [0.696, 4.332, -16.217], [-2.09, 5.73, -16.216], [-0.354, 2.232, -16.192], [1.426, 9.175, -14.686], [-1.41, 10.65, -14.68], [-4.144, 12.017, -14.648], [-6.277, 7.793, -14.642], [-3.493, 6.392, -14.652], [-0.694, 5.054, -14.639], [-5.19, 9.891, -14.664], [-4.497, 4.336, -14.664], [0.335, 7.126, -14.635], [-7.299, 5.729, -14.654], [-1.74, 2.947, -14.636], [-2.422, 8.518, -14.614], [1.76, 6.402, -13.251], [-5.918, 5.048, -13.253], [-3.826, 9.214, -13.236], [-3.165, 3.516, -13.234], [-0.966, 7.928, -13.187], [0.003, 9.928, -13.186], [-0.342, 2.232, -13.153], [2.755, 8.474, -12.61], [-2.128, 5.712, -12.6], [0.681, 4.354, -12.603], [-2.726, 11.291, -12.564], [-4.819, 7.121, -12.53], [0.062, 9.746, -11.419], [-6.819, 6.178, -10.547], [-1.704, 2.113, -10.419], [1.78, 6.293, -10.304], [-1.171, 6.376, -10.164], [-2.017, 10.469, -10.118], [-6.316, 8.243, -8.985], [-2.038, 4.236, -8.943], [-6.287, 4.267, -8.832], [2.162, 8.407, -8.835], [-2.144, 8.328, -8.798], [0.03, 8.414, -7.368], [-4.12, 4.221, -7.436], [-4.281, 8.276, -7.418], [0.008, -0.037, -7.307], [0.009, 4.145, -7.393], [-4.17, 2.147, -5.911], [-4.18, 6.246, -5.893], [-4.183, 10.367, -5.908], [0.002, 2.082, -5.882], [0.008, 6.271, -5.932], [2.087, 6.262, -4.428], [-2.087, 2.087, -4.428], [-2.087, 6.262, -4.428], [-2.087, 10.436, -4.428], [-6.262, 6.262, -4.428], [2.087, 8.349, -2.952], [-2.087, 4.174, -2.952], [-2.087, 8.349, -2.952], [-6.262, 4.174, -2.952], [2.087, 4.174, -2.952], [-4.174, 8.349, -1.476], [0.0, 0.0, -1.476], [0.0, 4.174, -1.476], [0.0, 8.349, -1.476], [-4.174, 4.174, -1.476], [-4.174, 10.436, 0.0], [0.0, 2.087, 0.0], [0.0, 6.262, 0.0], [-4.174, 2.087, 0.0], [-4.174, 6.262, 0.0], [-2.087, 6.262, 1.476], [-2.087, 10.436, 1.476], [-6.262, 6.262, 1.476], [2.087, 6.262, 1.476], [-2.087, 2.087, 1.476], [-2.087, 8.349, 2.952], [-6.262, 4.174, 2.952], [2.087, 4.174, 2.952], [2.087, 8.349, 2.952], [-2.087, 4.174, 2.952], [0.0, 4.174, 4.428], [0.0, 8.349, 4.428], [-4.174, 4.174, 4.428], [-4.174, 8.349, 4.428], [0.0, 0.0, 4.428], [-0.021, 6.268, 5.921], [-4.172, 2.097, 5.89], [-4.138, 6.241, 5.915], [-4.192, 10.432, 5.896], [0.002, 2.094, 5.903], [-6.236, 6.238, 7.356], [2.069, 6.273, 7.386], [-2.104, 2.077, 7.376], [-2.081, 6.269, 7.448], [-2.085, 10.474, 7.346], [-2.14, 8.433, 8.868], [-6.408, 4.17, 8.886], [2.104, 8.362, 8.865], [-6.248, 8.323, 8.846], [-1.998, 4.124, 8.965], [-4.232, 4.319, 10.193], [-0.023, 8.024, 10.276], [0.118, 3.232, 10.282], [-4.237, 9.015, 10.346], [4.047, 8.249, 10.688], [-3.356, 6.872, 12.29], [-1.403, 11.136, 12.332], [1.933, 4.237, 12.356], [1.523, 9.755, 12.428], [3.162, 6.206, 12.927], [0.916, 2.156, 12.985], [-2.413, 9.021, 12.971], [-4.468, 4.856, 13.028], [0.388, 7.679, 13.035], [-5.957, 5.57, 14.365], [-3.809, 9.747, 14.363], [-0.311, 2.815, 14.425], [-3.12, 4.213, 14.42], [-1.025, 8.352, 14.403], [-4.882, 7.609, 14.391], [1.795, 6.961, 14.382], [-2.713, 11.845, 14.448], [-4.132, 2.174, 14.436], [2.781, 9.093, 14.491], [-2.159, 6.23, 14.477], [0.74, 4.842, 14.495], [-1.711, 3.522, 15.923], [-1.394, 11.149, 15.988], [-3.462, 6.956, 15.952], [2.088, 4.189, 15.958], [1.435, 9.76, 15.988], [3.193, 6.344, 15.92], [-2.405, 9.092, 15.939], [4.187, 8.352, 15.998], [-0.697, 5.566, 15.97], [0.362, 7.622, 15.952], [1.023, 1.989, 16.028], [-4.571, 4.845, 16.046], [-2.798, 11.769, 17.576], [-4.828, 7.723, 17.476], [2.737, 8.956, 17.595], [0.749, 4.959, 17.557], [-0.032, 10.349, 17.515], [-2.038, 6.361, 17.541], [-1.026, 8.375, 17.538], [-3.132, 4.185, 17.556], [-3.808, 9.744, 17.55], [-5.908, 5.579, 17.592], [1.774, 6.985, 17.54], [-0.335, 2.784, 17.559], [3.094, 6.174, 19.128], [1.123, 2.23, 19.14], [0.308, 7.573, 19.134], [-1.661, 3.599, 19.099], [-2.448, 8.979, 19.178], [-4.473, 4.965, 19.142], [-3.476, 6.957, 19.128], [-1.37, 11.154, 19.137], [2.109, 4.17, 19.139], [4.189, 8.355, 19.136], [-0.695, 5.558, 19.13], [1.403, 9.758, 19.126]]}}], "notes_on_the_results": {"notes": ["in cells 1, 2 and 3 the two interfaces together are rich in the semiconductor's anions, as the search could choose among a face's endings and add atoms; a real contact with fewer to draw on could have another barrier", "the search could add or remove atoms at the chemical potentials given, as if from a reservoir, and the interface energy includes what that gained; had the two crystals been their only source, with pure elements left over, the same cells would give 1.85 J/m², or less if those elements reacted in turn"]}, "run_times": ["structure search with the learned potential PET-MAD, 6 runs (106 to 235 atoms): 641 to 1,298 s each on 16 vCPUs (AMD EPYC).", "r²SCAN relaxation in our DFT code, 3 runs (169 to 235 atoms): 497 to 836 s each on 16 vCPUs (AMD EPYC, Intel Xeon).", "r²SCAN single point in our DFT code (235 atoms): 1,256 s on 60 vCPUs (Intel Xeon).", "r²SCAN single point in our DFT code (186 atoms): 354 s on 60 vCPUs (AMD EPYC).", "r²SCAN single point in our DFT code (169 atoms): 869 s on 16 vCPUs (Intel Xeon)."]}